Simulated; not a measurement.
{"formula": "Sr2GaN", "space_group": "Pnma", "property": "relaxed structure and formation energy", "method": {"name": "r²SCAN+rVV10", "program": "dft"}, "notes": ["A learned potential took the relaxation's first steps, and DFT finished it. No distortion of lower symmetry was looked for, except any that an order of spins or orbitals brings, so the crystal may be unstable against one.", "The hull is built from a list of measured and predicted phases of these elements, in the same method. Most of those were relaxed by a learned potential and then loosely by DFT, which in a few left the potential's cell as it was.", "The states at the Fermi level are averaged over about 0.1 eV.", "A label such as Sr1 counts that element's sites, in the structure's order.", "Our list of phases has no other structure of this formula, so none was compared."], "structure": {"cell": {"a": 7.238, "b": 5.318, "c": 10.036}, "sites": [["Sr", "4c", 0.047, 0.25, 0.2133], ["Sr", "4c", 0.1488, 0.25, 0.5737], ["Ga", "4c", 0.2018, 0.25, 0.914], ["N", "4c", 0.3471, 0.25, 0.0748]], "relaxed_in": "r²SCAN+rVV10", "before_relaxation": {"source": "a calculated one from the Alexandria database", "space_group": "Pnma", "cell": {"a": 7.383, "b": 5.37, "c": 10.1}, "sites": [["Sr", "4c", 0.0444, 0.25, 0.2111], ["Sr", "4c", 0.1468, 0.25, 0.574], ["Ga", "4c", 0.2068, 0.25, 0.9107], ["N", "4c", 0.3459, 0.25, 0.0744]]}}, "values": {"formation_energy_eV_per_atom": -0.683, "energy_above_hull_meV_per_atom": 37, "cohesive_energy_eV_per_atom": 3.61, "band_gap_eV": 0.0, "states_at_fermi_level_per_eV_per_atom": 0.36, "unenhanced_sommerfeld_coefficient_mJ_per_K2_per_mol_of_atoms": 0.85, "density_g_per_cm3": 4.45, "volume_Å3_per_atom": 24.14, "magnetic_order": "none", "dimensions_of_bonding": 3, "is_polar": false, "nearest_neighbours_Å": {"Ga–N": 1.93, "Sr–N": 2.57}, "neighbours": {"Sr1": "2 N at 2.57 and 2.58 Å (157° apart) and 3 Ga (1 at 3.21 and 2 at 3.46 Å)", "Sr2": "3 N (1 at 2.64 and 2 at 2.66 Å) and 4 Ga (1 at 3.24, 2 at 3.29 and 1 at 3.44 Å)", "Ga": "1 N at 1.93 Å and 7 Sr at 3.21 to 3.46 Å", "N": "1 Ga at 1.93 Å and 5 Sr at 2.57 to 2.66 Å [NGaSr₅ octahedron]"}, "shortest_distances_of_other_pairs_Å": {"Sr–Sr": 3.69}, "lowest_mixture_of_other_formulas": [{"formula": "Sr2N", "space_group": "R-3m", "share_of_atoms": 0.429, "formation_energy_eV_per_atom": -0.724, "structure_is_from": "the Materials Project"}, {"formula": "SrGa2", "space_group": "P6/mmm", "share_of_atoms": 0.321, "formation_energy_eV_per_atom": -0.605, "structure_is_from": "the Materials Project"}, {"formula": "Sr3GaN3", "space_group": "P6_3/m", "share_of_atoms": 0.25, "formation_energy_eV_per_atom": -0.861, "structure_is_from": "the Materials Project"}], "energy_above_that_mixture_meV_per_atom": 37}, "notes_on_the_results": {"notes": ["Through its 2 N, Sr1 shares corners with 8 Sr (Sr–N–Sr 90 to 178°). Through its 3 N, Sr2 shares edges with 2 Sr, and corners with 8 Sr (Sr–N–Sr 90 to 179°). That count leaves out Ga.", "The formation energy is relative to fcc Sr (ferromagnetic in r²SCAN+rVV10, unlike the real metal; the moments lower that metal by about 8 meV per Sr atom), α-Ga and N₂ molecules.", "The relaxed crystal is itself among the listed phases, one from Alexandria.", "No moments survive from a start with parallel spins."], "on_the_method": {"known_error": "On compounds with a large volume per atom in our tests, it missed measured formation enthalpies by 0.06 eV per atom and volumes by 1.7% on average. Its competing phases and elements may have used any of our builds. Put on one zero, their energies agreed within 0.13 meV per atom in nine of ten, but about one magnetic run in fifty ended in another state."}}, "run_times": {"relaxation_and_ground_state": ["The learned potential PET-MAD, first guess at the structure, which DFT may not use (16 atoms): 12 s on 4 vCPUs (AMD EPYC).", "r²SCAN+rVV10 single point, 4 runs (16 atoms): from 8 s (90 k-points, light settings) to 30 s (36 k-points, spin-polarised) on 4 vCPUs, summing to 81 s.", "r²SCAN+rVV10 relaxation (16 atoms, 108 k-points, 6 steps): 35 s on 4 vCPUs (AMD EPYC 9R45).", "r²SCAN+rVV10 single point with band energies (16 atoms, 120 k-points, bands at 135 k-points): 26 s on 4 vCPUs (Intel Xeon 6975P-C).", "Together these used 10 vCPU-minutes."]}}